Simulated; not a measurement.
{"formula": "CsDyVBr6", "space_group": "P312", "property": "refractive index and optical absorption", "method": {"name": "r²SCAN+U+rVV10 by independent particles, moved to HSE06's gap, without excitons, local fields, phonons or spin–orbit coupling", "program": "our DFT code", "known_error": "We have no test on magnets or with 4f electrons held in the core, and in our tests on 54 other crystals with direct gaps over 1.2 eV, it missed the refractive index measured below the gap by 3% on average."}, "notes": ["In a magnet one shift for all transitions is crude, and those within an ion's own shell, which colour many such crystals, are missing. The 4f electrons of Dy are held in the core, so every transition from or to them is missing, and the real crystal can absorb light below these onsets.", "The onsets share the error of HSE06's gap. In our tests on 44 magnetic insulators of 3d metals, HSE06 missed the measured gap, mostly an edge of absorption, by 0.7 eV on average, and was usually too wide.", "Coordinates of k are in the reciprocal axes of the conventional cell.", "The remaining notes are on the crystal's structure and ground state.", "Dy is calculated as trivalent, with its 4f electrons held in the core, so their moment and levels are left out. Its PAW file is pslibrary's, regenerated with an added f projector that was set by agreement with VASP.", "In our tests on five chlorides and bromides, the gap in r²SCAN with a U was up to 1.5 eV too narrow.", "r²SCAN+U+rVV10 can choose the wrong magnetic order, or give one to a crystal that really has none."], "caution": "The crystal's structure or ground state is in some doubt; see the notes after the results.", "structure": {"cell": {"a": 6.945, "c": 8.193}, "sites": [["Cs", "1a", 0, 0, 0], ["Dy", "1d", "1/3", "2/3", 0.5], ["V", "1f", "2/3", "1/3", 0.5], ["Br", "6l", 0.3681, 0.0141, 0.3086]], "relaxed_in": "r²SCAN+U+rVV10 (U = 1 eV on V)", "starting_structure": "a calculated one from the Alexandria database"}, "values": {"refractive_index_at_long_wavelengths": 1.73, "electronic_permittivity": 3.01, "refractive_index_at_589_nm": 1.77, "refractive_index_at_589_nm_by_polarisation": {"across c": 1.77, "along c": 1.76}, "birefringence_at_long_wavelengths": 0.013, "birefringence_at_589_nm": 0.016, "abbe_number": 32, "onset_of_direct_absorption_at_1_per_μm_eV": 4.25, "onset_above_band_gap_eV": 0.16, "onset_of_direct_absorption_at_10_per_μm_eV": 5.95, "direct_absorption_at_589_nm_per_μm": 0, "efficiency_of_an_ideal_solar_cell_0.5_μm_thick_by_direct_absorption_percent": 0.0}, "ground_state": {"method": "r²SCAN+U+rVV10", "program": "our DFT code", "energy_above_hull_meV_per_atom": 53, "magnetic_order_without_4f_moments": "ferromagnetic", "kind_of_order_is_decided_in_this_method": false}, "notes_on_the_results": {"notes": ["Every transition is moved up by 0.99 eV, which makes the least direct gap 4.21 eV, as in HSE06. The band gap in HSE06 is 4.09 eV, and without a phonon or the flip of a spin nothing is absorbed between the two.", "The transition across r²SCAN+U+rVV10's least direct gap, at a point near k = (0.28, 0.24, 0.36), is forbidden or nearly so: its Kane energy 2|p|²/m is under 0.01 eV. The first transition at that point whose mean Kane energy is 1 eV or more lies 2.16 eV higher.", "Some polarisation reaches 1 per μm at 4.24 eV, and at 4.56 eV all of them do, a spread of 0.31 eV. By axis, it is first reached at 4.24 eV across c and 4.56 eV along c. In between, the strongest absorption falls back to 0.32 per μm, at 4.48 eV.", "Up to 11 eV, the mean ε₂, smoothed by 0.1 eV, has peaks of 0.26 at 4.8 eV, 3.5 at 6.7 eV and 4.1 at 9.0 eV.", "The remaining notes are on the crystal's structure and ground state.", "The magnetic order is undecided, since the lowest states are too close to rank with confidence."]}, "run_times": {"this_property": ["Our DFT code, HSE06 single point with band energies (9 atoms, 3×3×3 k-mesh, bands at 5 k-points, spin-polarised): 4.2 min on 16 vCPUs (Intel Xeon).", "Our DFT code, r²SCAN+U+rVV10 single point with independent-particle optics (9 atoms, 150 k-points, 75-point k-mesh for the optics, 107 bands, k·p interpolation between the k-points, spin-polarised): 49 s on 16 vCPUs (Intel Xeon).", "Our DFT code, r²SCAN+U+rVV10 single point with independent-particle optics (9 atoms, 150 k-points, 1 k-point for the optics, 34 empty bands, spin-polarised): 22 s on 16 vCPUs (AMD EPYC).", "Together these used 87 vCPU-minutes."]}}